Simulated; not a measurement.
{"formula": "Ti2O3", "space_group": "R-3c", "property": "sound speeds, the Debye temperature, and rough estimates of the thermal conductivity", "method": {"name": "Christoffel's equation for sound, starting from the crystal as relaxed in rVV10", "program": "VASP 6.6.1", "run_in": "rVV10", "by_quantity": ["Debye temperature, longitudinal speed of sound, transverse speed of sound: rVV10, from the elastic constants"], "in_general": "The elastic constants, from strained cells in the ground state's own method, give the speeds and the Debye temperature. Cahill's model gives the conductivity of a glass, and Slack's formula a rough one for the crystal, with no scattering calculated and the anharmonicity guessed from Poisson's ratio. In our test on 51 measured crystals, with r²SCAN's elastic constants, Slack's was typically off by a factor of 2.6, either way. The ground state's own program gives the stresses. Our own scripts fit the elastic constants to them, and apply the published formulas."}, "values": {"longitudinal_sound_speed_of_a_polycrystal_in_km/s": 8.57, "shear_sound_speed_of_a_polycrystal_in_km/s": 4.36, "Debye_mean_of_the_sound_speeds_in_km/s": 4.89, "highest_sound_speed_in_any_direction_in_km/s": 8.73, "lowest_sound_speed_in_any_direction_in_km/s": 4.13, "acoustic_impedance_of_a_polycrystal_in_MRayl": 38.4, "Debye_temperature_from_the_elastic_constants_in_K": 661, "least_lattice_thermal_conductivity_at_300_K_by_Cahill's_model_in_W/(m_K)": 1.44, "lattice_thermal_conductivity_at_300_K_by_Slack's_formula_in_W/(m_K)": null}, "structure": {"cell": {"a": 5.129, "c": 14.022}, "sites": [["Ti", "12c", 0, 0, 0.1539], ["O", "18e", 0.3128, 0, 0.25]], "relaxed_in": "rVV10", "starting_structure": "a measured one from the Crystallography Open Database"}, "notes_on_the_results": {"notes": ["Sound, from the elastic constants by VASP's rVV10: in a polycrystal 8.57 km/s lengthwise and 4.36 in shear, from a bulk modulus of 215 GPa, a shear modulus of 85.4 GPa and a density of 4.48 g/cm³. Its acoustic impedance is 38.4 MRayl.", "The three waves' speeds in km/s are 8.62, 4.58 and 4.31 along a; 8.18, 4.52 and 4.52 along c. Over all directions they range from 4.13 to 8.73.", "Debye temperature: 661 K, from a mean speed of 4.89 km/s, which is over the single crystal's directions and weights the slowest waves most.", "Cahill's model gives 1.44 W/(m K) at 300 K for the conductivity that its lattice would have as a glass, which is roughly the least that it could have.", "In rVV10 it is a metal, whose electrons carry and scatter heat, so Slack's estimate is left out."]}, "run_times": {"this_calculation": ["The learned potential PET-OMat, finite-difference Hessian to precondition DFT's relaxation, 4 runs (10 atoms): 14 to 17 s each on 4 vCPUs (AMD EPYC), summing to 60 s.", "VASP, rVV10 relaxation in a fixed cell for the elastic constants, 4 runs (10 atoms, 11×11×11 k-mesh): from 17 min (4 steps) to 26 min (5 steps) on 16 vCPUs (AMD EPYC), summing to 84 min.", "Together these used 22 vCPU-hours."]}}